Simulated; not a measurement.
{"formula": "Rb2Pa(IO3)6", "space_group": "R-3", "property": "band gap", "method": {"name": "HSE06, without phonons or spin–orbit coupling", "program": "dft", "known_error": "We have no test on such magnets, and in our tests on four magnetic dioxides of actinides HSE06 missed the measured gap by 0.3 eV on average."}, "notes": ["The least direct gap is taken within one spin.", "HSE06 with spin–orbit coupling isn't set up here for magnets.", "Spin–orbit coupling, which is left out, splits a partly filled f shell, and may change this gap markedly.", "Coordinates of k are in the reciprocal axes of the conventional cell.", "The remaining notes are on the crystal's structure and ground state.", "Few compounds of Pa have been made, so a missing competing phase is likelier than usual.", "A partly filled 5f shell has several states in r²SCAN, and a calculation can end in one that is up to 0.1 eV per atom above the lowest, with another gap and another ranking of the magnetic orders.", "r²SCAN puts the filled 5f levels of protactinium too high and the empty ones too low, so the real gap may be much wider than r²SCAN's, as it was by 1.5 to 2 eV in our tests of three dioxides.", "The ground state's two gaps alone don't show whether spin–orbit coupling has inverted the bands.", "r²SCAN can choose the wrong magnetic order, or give one to a crystal that really has none."], "caution": "The crystal's structure or ground state is in some doubt; see the notes after the results.", "values": {"band_gap_eV": 1.88, "gap_type": "indirect, but nearly direct", "valence_top_at": "Γ", "conduction_bottom_at": "zone-boundary point k = (0, 1, 0.5)", "least_direct_gap_eV": 1.89, "least_direct_gap_at": "zone-boundary point k = (0, 1, 0.5)", "band_gap_with_spin_orbit_eV": null, "sizes_of_the_largest_moments_within_atomic_spheres_μB": {"Pa": 0.81}}, "structure": {"cell": {"a": 11.819, "c": 11.818}, "sites": [["Rb", "6c", 0, 0, 0.336], ["Pa", "3a", 0, 0, 0], ["I", "18f", 0.0075, 0.3881, 0.7874], ["O", "18f", 0.0385, 0.1642, 0.1199], ["O", "18f", 0.0414, 0.5827, 0.3493], ["O", "18f", 0.0738, 0.554, 0.12]], "relaxed_in": "r²SCAN", "starting_structure": "a guess, made by putting other elements into another crystal's structure, and relaxing or resizing it with learned potentials"}, "ground_state": {"method": "r²SCAN", "program": "dft", "energy_above_hull_meV_per_atom": 29, "band_gap_eV": 0.43, "band_gap_with_spin_orbit_eV": 0.25, "magnetic_order": "ferromagnetic", "kind_of_order_is_decided_in_this_method": false}, "notes_on_the_results": {"notes": ["Both edges belong to the majority spin.", "The remaining notes are on the crystal's structure and ground state.", "The ground state's moments on protactinium are the spins alone, without the orbital moments that spin–orbit coupling brings. The real moments on protactinium, and their order, may be quite different, or they may vanish.", "The magnetic order is undecided, since the lowest states are too close to rank with confidence. The spins lie 7.9 Å or more apart and hardly couple, so they would be paramagnetic at all but the lowest temperatures."]}, "run_times": {"this_property": ["HSE06 single point with band energies (27 atoms, 3×3×3 k-mesh, bands at 3 k-points, spin-polarised): 8.6 min on 16 vCPUs (Intel Xeon).", "HSE06 single point with band energies (27 atoms, 3×3×3 k-mesh, bands at 3 k-points, spin-polarised): 5.6 min on 32 vCPUs (Intel Xeon).", "PBEsol+U single point, 2 runs (27 atoms, 2×2×2 k-mesh, spin-polarised): 9 to 41 s each on 4 vCPUs.", "PBEsol+U search for the lowest filling of the orbitals (27 atoms, 2×2×2 k-mesh, spin-polarised, light settings): 6 s on 4 vCPUs (AMD EPYC).", "Together these used 5.3 vCPU-hours."]}}